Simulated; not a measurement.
{"formula": "Ag2PbMnBr8", "space_group": "P2/m", "property": "relaxed structure and formation energy", "method": {"name": "r²SCAN+U+rVV10 (U = 1.7 eV on Mn)", "program": "dft", "known_error": "On oxides and halides with a U in our tests, it missed measured formation enthalpies by 0.03 eV per atom and volumes by 2% on average. Its competing phases and elements may have used any of our builds. Put on one zero, their energies agreed within 0.13 meV per atom in nine of ten, but about one magnetic run in fifty ended in another state."}, "notes": ["A learned potential took the relaxation's first steps, and DFT finished it. No distortion of lower symmetry was looked for, except any that an order of spins or orbitals brings, so the crystal may be unstable against one.", "The values with spin–orbit coupling rest on a further run, with no atom moved and the spins started along c. All the others leave it out. In our tests on four compounds of Pb, formation energies lay 0.12 eV per atom below measured enthalpies on average without the coupling, and 0.03 below with it.", "The hull is built from a list of measured and predicted phases of these elements, in the same method. Most of those were relaxed by a learned potential and then loosely by DFT, which in a few left the potential's cell as it was.", "The energies of the metals with a U, and of O₂, F₂ and Cl₂, each have a shift that is fitted to measured formation enthalpies.", "The states at the Fermi level are averaged over about 0.1 eV.", "A label such as Br1 counts that element's sites, in the structure's order.", "Our list of phases has no other structure of this formula, so none was compared.", "r²SCAN+U+rVV10 can choose the wrong magnetic order, or give one to a crystal that really has none."], "caution": "Some of these results are doubtful; see the notes after them.", "values": {"formation_energy_eV_per_atom": -0.685, "energy_above_hull_meV_per_atom": 48, "band_gap_eV": 0.0, "states_at_fermi_level_per_eV_per_atom": 0.58, "unenhanced_sommerfeld_coefficient_mJ_per_K2_per_mol_of_atoms": 1.37, "density_g_per_cm3": 5.42, "volume_Å3_per_atom": 28.53, "magnetic_order": "ferromagnetic", "kind_of_order_is_decided_in_this_method": true, "net_moment_μB_per_formula_unit": 3.27, "formation_energy_with_spin_orbit_eV_per_atom": -0.663, "band_gap_with_spin_orbit_eV": 0.0, "states_at_fermi_level_with_spin_orbit_per_eV_per_atom": 0.57, "dimensions_of_bonding": 2, "is_polar": false, "nearest_neighbours_Å": {"Mn–Br": 2.64, "Ag–Br": 2.68, "Pb–Br": 2.91}, "neighbours": {"Ag": "6 Br (2 at 2.68, 2 at 2.71 and 2 at 3.03 Å) [AgBr₆ octahedron, uneven bonds, angles 84 to 95°]", "Pb": "6 Br (4 at 2.91 and 2 at 3.01 Å) [PbBr₆ octahedron, angles 84 to 96°]", "Mn": "6 Br (4 at 2.64 and 2 at 2.76 Å) [MnBr₆ octahedron, angles 85 to 95°]", "Br1": "2 Ag at 2.71 Å (96° apart) and 1 Pb at 3.01 Å", "Br2": "2 Ag at 2.68 Å and 1 Mn at 2.76 Å", "Br3": "1 Mn at 2.64 Å, 1 Pb at 2.91 Å and 1 Ag at 3.03 Å"}, "shortest_distances_of_other_pairs_Å": {"Ag–Ag": 3.89, "Pb–Mn": 3.96}, "lowest_mixture_of_other_formulas": [{"formula": "Ag3Br4", "space_group": "C2/m", "share_of_atoms": 0.389, "formation_energy_eV_per_atom": -0.397, "structure_is_by_analogy": true}, {"formula": "MnBr2", "space_group": "P-3m1", "share_of_atoms": 0.25, "formation_energy_eV_per_atom": -1.259, "structure_is_from": "the Materials Project"}, {"formula": "PbBr2", "space_group": "Pnma", "share_of_atoms": 0.25, "formation_energy_eV_per_atom": -1.055, "structure_is_from": "the Materials Project"}, {"formula": "Br2", "share_of_atoms": 0.111}], "energy_above_that_mixture_meV_per_atom": 48}, "structure": {"cell": {"a": 6.767, "b": 7.913, "c": 7.03, "beta": 114.58}, "sites": [["Ag", "2i", 0, 0.2543, 0], ["Pb", "1c", 0, 0, 0.5], ["Mn", "1f", 0, 0.5, 0.5], ["Br", "2m", 0.2522, 0, 0.2335], ["Br", "2n", 0.2335, 0.5, 0.2589], ["Br", "4o", 0.2712, 0.2739, 0.7497]], "relaxed_in": "r²SCAN+U+rVV10 (U = 1.7 eV on Mn)", "before_relaxation": {"source": "a calculated one from the Alexandria database", "space_group": "P2/m", "cell": {"a": 6.658, "b": 8.354, "c": 7.106, "beta": 106.06}, "sites": [["Ag", "2i", 0, 0.24, 0], ["Pb", "1c", 0, 0, 0.5], ["Mn", "1f", 0, 0.5, 0.5], ["Br", "2m", 0.2563, 0, 0.2039], ["Br", "2n", 0.1921, 0.5, 0.2502], ["Br", "4o", 0.2466, 0.2937, 0.69]]}}, "notes_on_the_results": {"notes": ["The crystal's relaxation moved far from the starting structure.", "Through its 6 Br, Ag shares edges with 2 Ag, 2 Pb and 2 Mn. Through its 6 Br, Pb shares edges with 4 Ag and 2 Mn. Through its 6 Br, Mn shares edges with 4 Ag and 2 Pb.", "The strongest bonds, judged by their lengths, form layers, and the shortest contact between those is Br–Br at 3.59 Å.", "The formation energy is relative to fcc Ag, fcc Pb, Mn's fitted energy and solid Br₂.", "Occupations of the d shells' natural orbitals, out of 1 for each spin, with U = 1.7 eV on Mn: Mn, majority 1.00 × 3, 0.99, 0.96 and minority 0.12, 0.10, 0.03, 0.02 × 2.", "The electrons with a U may settle in several states, and this is the lowest that a search found in this cell.", "The crystal comes out as a metal with its U, which suits insulators: a U favours moments, and an order of charges or orbitals that would open a gap can be missed."]}, "run_times": {"relaxation_and_ground_state": ["The learned potential PET-OMat, first guess at the structure, which DFT may not use (12 atoms): 12 s on 4 vCPUs (AMD EPYC).", "r²SCAN+U+rVV10 single point, 8 runs (12 atoms, spin-polarised): from 14 s (16 k-points, light settings) to 1.8 min (36 k-points) on 4 vCPUs (Intel Xeon), summing to 6.0 min.", "r²SCAN+U+rVV10 single point, 30 runs (spin-polarised, light settings): from 6 s (12 atoms, 48 k-points) to 47 s (48 atoms, 16 k-points) on 16 vCPUs, summing to 9.5 min.", "r²SCAN+U+rVV10 search for the lowest filling of the orbitals, 2 runs (12 atoms, 8 k-points, spin-polarised, light settings): 37 s to 6.1 min each on 4 vCPUs (Intel Xeon).", "r²SCAN+U+rVV10 relaxation, 6 runs (spin-polarised): from 23 s (12 atoms, 120 k-points, 2 steps) to 5.1 min (48 atoms, 80 k-points, 7 steps) on 16 vCPUs (Intel Xeon), summing to 12 min.", "r²SCAN+U+rVV10 single point with band energies, 2 runs (12 atoms, 320 k-points, spin-polarised): 62 s (bands at 40 k-points) and 65 s (bands at 220 k-points) on 16 vCPUs (Intel Xeon).", "r²SCAN+U+rVV10 single point with density of states (12 atoms, 60 k-points, 480-point k-mesh for the density of states, spin-polarised): 30 s on 16 vCPUs (Intel Xeon).", "r²SCAN+U+rVV10+SOC single point with density of states (12 atoms, 60 k-points, 480-point k-mesh for the density of states): 3.5 min on 16 vCPUs (Intel Xeon).", "Together these used 8.3 vCPU-hours."]}}